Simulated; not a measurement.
{"series": "Ions by the loss of OH from ZrCl(OH)ₙ, in the gas", "what_changes": "the number of OH ligands, n", "about": "These values are gathered from the members' own records, and the series may have further members that aren't given here. A pair of members is compared in the methods that have both. The methods disagree on it if two put it in opposite orders, each by more than any stated margin, and it's otherwise too close to tell if one is within that margin. Signs are counted likewise. A percentage is null where the mean size is within the margin. Agreement between methods doesn't show that they're right.", "quantities": [{"quantity": "the threshold at 0 K of dissociative attachment, with the electron on what is lost, in eV", "methods_and_checks": ["A threshold is the least energy that an electron has to bring for the parts at rest, with no barrier or resonance calculated, and a negative one means that the step gives out energy. Single points in PySCF, in a triple-zeta basis with diffuse functions (quadruple zeta for CCSD(T)), on ωB97X-D3(BJ) structures, with a shared spin–orbit shift and, unless the value is vertical, zero-point energy. A member may never have been made. Each ion has the lowest form that any start reached. Other isomers weren't searched for, and may lie lower. Thresholds of attachment aren't checked against measurements."], "members": [{"member": "e⁻ + ZrCl(OH) → ZrCl + OH⁻", "note": "The singlet of ZrCl(OH) lies too close to its triplet to be sure of its spin. The doublet of ZrCl lies too close to its quartet to be sure of its spin.", "ωB97M-V": 3.96, "PBE0-D3(BJ)": 3.93, "r²SCAN-D4": 3.9, "B2GP-PLYP-D3(BJ)": 4.05, "CCSD(T)": 4.07}, {"member": "e⁻ + ZrCl(OH)2 → ZrCl(OH) + OH⁻", "note": "The singlet of ZrCl(OH) lies too close to its triplet to be sure of its spin.", "ωB97M-V": 4.01, "PBE0-D3(BJ)": 3.96, "r²SCAN-D4": 3.96, "B2GP-PLYP-D3(BJ)": 3.99, "CCSD(T)": 3.99}, {"member": "e⁻ + ZrCl(OH)3 → ZrCl(OH)2 + OH⁻", "ωB97M-V": 3.68, "PBE0-D3(BJ)": 3.66, "r²SCAN-D4": 3.65, "B2GP-PLYP-D3(BJ)": 3.67, "CCSD(T)": 3.65}], "agreement": {"margin": 0.05, "all methods": {"on_each_member's_sign": {"agree": 3, "disagree": 0}, "on_each_pair's_order": {"agree": 2, "disagree": 1}}, "PBE0-D3(BJ) against ωB97M-V": {"on_each_member's_sign": {"agree": 3, "disagree": 0}, "on_each_pair's_order": {"agree": 2, "disagree": 0, "too_close_to_tell": 1}, "mean_difference": -0.0333, "mean_absolute_difference_as_percent_of_the_mean_size": 0.9, "mean_absolute_difference_in_changes_between_members_as_percent_of_their_mean_size": 9.1}, "r²SCAN-D4 against ωB97M-V": {"on_each_member's_sign": {"agree": 3, "disagree": 0}, "on_each_pair's_order": {"agree": 2, "disagree": 0, "too_close_to_tell": 1}, "mean_difference": -0.0467, "mean_absolute_difference_as_percent_of_the_mean_size": 1.2, "mean_absolute_difference_in_changes_between_members_as_percent_of_their_mean_size": 9.1}, "B2GP-PLYP-D3(BJ) against ωB97M-V": {"on_each_member's_sign": {"agree": 3, "disagree": 0}, "on_each_pair's_order": {"agree": 2, "disagree": 0, "too_close_to_tell": 1}, "mean_difference": 0.02, "mean_absolute_difference_as_percent_of_the_mean_size": 1.0, "mean_absolute_difference_in_changes_between_members_as_percent_of_their_mean_size": 33.3}, "CCSD(T) against ωB97M-V": {"on_each_member's_sign": {"agree": 3, "disagree": 0}, "on_each_pair's_order": {"agree": 2, "disagree": 0, "too_close_to_tell": 1}, "mean_difference": 0.02, "mean_absolute_difference_as_percent_of_the_mean_size": 1.4, "mean_absolute_difference_in_changes_between_members_as_percent_of_their_mean_size": 42.4}}}, {"quantity": "the threshold at 0 K of dissociative ionisation, in eV", "methods_and_checks": ["A threshold is the least energy that an electron has to bring for the parts at rest, with no barrier or resonance calculated, and a negative one means that the step gives out energy. Single points in PySCF, in a triple-zeta basis with diffuse functions (quadruple zeta for CCSD(T)), on ωB97X-D3(BJ) structures, with a shared spin–orbit shift and, unless the value is vertical, zero-point energy. A member may never have been made. Each ion has the lowest form that any start reached. Other isomers weren't searched for, and may lie lower. The check that follows covers only the members that are marked as within it. On 16 measured thresholds of dissociative ionisation (of halomethanes, three hydrides and three carbonyls), ωB97M-V is off by a mean of 0.25 eV (2.1%), which passes the limit of 3% that was set beforehand, as do its trends."], "members": [{"member": "e⁻ + ZrCl(OH) → ZrCl⁺ + OH + 2 e⁻", "note": "The singlet of ZrCl(OH) lies too close to its triplet to be sure of its spin.", "ωB97M-V": 12.19, "PBE0-D3(BJ)": 12.13, "r²SCAN-D4": 12.18, "B2GP-PLYP-D3(BJ)": 12.24, "CCSD(T)": 12.32}, {"member": "e⁻ + ZrCl(OH)2 → ZrCl(OH)⁺ + OH + 2 e⁻", "ωB97M-V": 12.35, "PBE0-D3(BJ)": 12.23, "r²SCAN-D4": 12.25, "B2GP-PLYP-D3(BJ)": 12.42, "CCSD(T)": 12.49}, {"member": "e⁻ + ZrCl(OH)3 → ZrCl(OH)2⁺ + OH + 2 e⁻", "ωB97M-V": 12.25, "PBE0-D3(BJ)": 12.09, "r²SCAN-D4": 12.1, "B2GP-PLYP-D3(BJ)": 12.29, "CCSD(T)": 12.35}], "agreement": {"margin": 0.05, "all methods": {"on_each_member's_sign": {"agree": 3, "disagree": 0}, "on_each_pair's_order": {"agree": 2, "disagree": 1}}, "PBE0-D3(BJ) against ωB97M-V": {"on_each_member's_sign": {"agree": 3, "disagree": 0}, "on_each_pair's_order": {"agree": 2, "disagree": 0, "too_close_to_tell": 1}, "mean_difference": -0.113, "mean_absolute_difference_as_percent_of_the_mean_size": 0.9, "mean_absolute_difference_in_changes_between_members_as_percent_of_their_mean_size": 62.5}, "r²SCAN-D4 against ωB97M-V": {"on_each_member's_sign": {"agree": 3, "disagree": 0}, "on_each_pair's_order": {"agree": 2, "disagree": 1}, "mean_difference": -0.0867, "mean_absolute_difference_as_percent_of_the_mean_size": 0.7, "mean_absolute_difference_in_changes_between_members_as_percent_of_their_mean_size": 87.5}, "B2GP-PLYP-D3(BJ) against ωB97M-V": {"on_each_member's_sign": {"agree": 3, "disagree": 0}, "on_each_pair's_order": {"agree": 2, "disagree": 0, "too_close_to_tell": 1}, "mean_difference": 0.0533, "mean_absolute_difference_as_percent_of_the_mean_size": 0.4, "mean_absolute_difference_in_changes_between_members_as_percent_of_their_mean_size": 18.8}, "CCSD(T) against ωB97M-V": {"on_each_member's_sign": {"agree": 3, "disagree": 0}, "on_each_pair's_order": {"agree": 2, "disagree": 0, "too_close_to_tell": 1}, "mean_difference": 0.123, "mean_absolute_difference_as_percent_of_the_mean_size": 1.0, "mean_absolute_difference_in_changes_between_members_as_percent_of_their_mean_size": 25.0}}}, {"quantity": "the threshold at 0 K of dissociative attachment, with the electron on what remains, in eV", "methods_and_checks": ["A threshold is the least energy that an electron has to bring for the parts at rest, with no barrier or resonance calculated, and a negative one means that the step gives out energy. Single points in PySCF, in a triple-zeta basis with diffuse functions (quadruple zeta for CCSD(T)), on ωB97X-D3(BJ) structures, with a shared spin–orbit shift and, unless the value is vertical, zero-point energy. A member may never have been made. Each ion has the lowest form that any start reached. Other isomers weren't searched for, and may lie lower. Thresholds of attachment aren't checked against measurements."], "members": [{"member": "e⁻ + ZrCl(OH) → ZrCl⁻ + OH", "note": "The singlet of ZrCl(OH) lies too close to its triplet to be sure of its spin. In the reference determinant of B2GP-PLYP-D3(BJ), ZrCl⁻ is a mixture of spins (⟨S²⟩ is 2.22, against 2.00 for a pure triplet), which makes B2GP-PLYP-D3(BJ) less sure.", "ωB97M-V": 4.54, "PBE0-D3(BJ)": 4.56, "r²SCAN-D4": 4.61, "B2GP-PLYP-D3(BJ)": 4.71, "CCSD(T)": 4.55}, {"member": "e⁻ + ZrCl(OH)2 → ZrCl(OH)⁻ + OH", "ωB97M-V": 4.63, "PBE0-D3(BJ)": 4.69, "r²SCAN-D4": 4.73, "B2GP-PLYP-D3(BJ)": 4.7, "CCSD(T)": 4.62}, {"member": "e⁻ + ZrCl(OH)3 → ZrCl(OH)2⁻ + OH", "ωB97M-V": 4.79, "PBE0-D3(BJ)": 4.71, "r²SCAN-D4": 4.77, "B2GP-PLYP-D3(BJ)": 4.78, "CCSD(T)": 4.7}], "agreement": {"margin": 0.05, "all methods": {"on_each_member's_sign": {"agree": 3, "disagree": 0}, "on_each_pair's_order": {"agree": 1, "disagree": 0, "too_close_to_tell": 2}}, "PBE0-D3(BJ) against ωB97M-V": {"on_each_member's_sign": {"agree": 3, "disagree": 0}, "on_each_pair's_order": {"agree": 2, "disagree": 0, "too_close_to_tell": 1}, "mean_difference": 0.0, "mean_absolute_difference_as_percent_of_the_mean_size": 1.1, "mean_absolute_difference_in_changes_between_members_as_percent_of_their_mean_size": 56.0}, "r²SCAN-D4 against ωB97M-V": {"on_each_member's_sign": {"agree": 3, "disagree": 0}, "on_each_pair's_order": {"agree": 2, "disagree": 0, "too_close_to_tell": 1}, "mean_difference": 0.05, "mean_absolute_difference_as_percent_of_the_mean_size": 1.4, "mean_absolute_difference_in_changes_between_members_as_percent_of_their_mean_size": 48.0}, "B2GP-PLYP-D3(BJ) against ωB97M-V": {"on_each_member's_sign": {"agree": 3, "disagree": 0}, "on_each_pair's_order": {"agree": 2, "disagree": 0, "too_close_to_tell": 1}, "mean_difference": 0.0767, "mean_absolute_difference_as_percent_of_the_mean_size": 1.8, "mean_absolute_difference_in_changes_between_members_as_percent_of_their_mean_size": 72.0}, "CCSD(T) against ωB97M-V": {"on_each_member's_sign": {"agree": 3, "disagree": 0}, "on_each_pair's_order": {"agree": 3, "disagree": 0}, "mean_difference": -0.03, "mean_absolute_difference_as_percent_of_the_mean_size": 0.8, "mean_absolute_difference_in_changes_between_members_as_percent_of_their_mean_size": 40.0}}}]}